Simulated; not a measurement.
{"formula": "LiTl2SbS4", "space_group": "I-4", "property": "Mössbauer parameters", "of": {"nucleus": "121Sb"}, "method": {"name": "r²SCAN+rVV10", "program": "dft", "known_error": "In our tests its isomer shifts missed 16 measured ones by 0.5 mm/s on average, and its quadrupole couplings missed 83 measured ones of various elements, three of them Sb's, by 10% in the median."}, "notes": ["The parameters are for atoms at rest. Velocities are for the γ ray of 37.13 keV. The coupling is eQVzz, for the ground level's tabulated quadrupole moment Q of −543 mb (Stone, IAEA, INDC(NDS)-0833, 2021).", "The isomer shift is against InSb, from the density at the nucleus by a straight line that is fitted to the measured shifts of 16 sites. In our tests that line put InSb itself at +0.47 mm/s, and not at zero. How well it ranks similar crystals hasn't been tested.", "Spin–orbit coupling is left out, which can move the gradients at and beside Tl and Sb. In our tests it moved some heavy elements' by next to nothing, and Bi's in Bi₂Se₃ by over half.", "The remaining notes are on the crystal's structure and ground state.", "The gap in r²SCAN+rVV10 is typically 20 to 30% too narrow, by our tests."], "values": {"sites": {"Sb": {"isomer_shift_mm_per_s": 2.54, "quadrupole_coupling_mm_per_s": -1.03, "Vzz_1e21_V_per_m2": 2.35, "asymmetry": 0, "Vzz_axis": "along c"}}}, "structure": {"cell": {"a": 7.291, "c": 7.956}, "sites": [["Li", "2a", 0, 0, 0], ["Tl", "2b", 0, 0, 0.5], ["Tl", "2c", 0, 0.5, 0.25], ["Sb", "2d", 0, 0.5, 0.75], ["S", "8g", 0.1539, 0.2734, 0.9053]], "relaxed_in": "r²SCAN+rVV10", "starting_structure": "a calculated one from the Alexandria database"}, "ground_state": {"method": "r²SCAN+rVV10", "program": "dft", "energy_above_hull_meV_per_atom": 34, "magnetic_order": "none"}, "notes_on_the_results": {"notes": ["By Löwdin's projections, Sb's valence shell holds 1.34 s and 2.46 p electrons, of which the p orbital along the axis of Vzz holds 0.83 electrons, and the two across it 0.82 each on average. These counts move charge from anions to cations, so they compare only between sites with like neighbours, and to about 0.03 electron. In our tests an imbalance of under 0.2 electron followed the gradient poorly. In a few test crystals an s electron was worth about −19 mm/s of shift, and a p electron +1."]}, "run_times": {"this_property": ["r²SCAN+rVV10 single point with electric field gradients (8 atoms, 192 k-points): 17 s on 4 vCPUs (Intel Xeon).", "r²SCAN+rVV10 single point (8 atoms, 192 k-points): 24 s on 4 vCPUs (Intel Xeon).", "Together these used 2.7 vCPU-minutes."]}}